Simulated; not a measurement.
{"title": "Rh dissolved in HfB₂", "series": ["Guests in HfB₂, between the sites", "Guests in HfB₂, on the B site", "Guests in HfB₂, on the Hf site", "Rh in conducting borides, oxides and phosphides, between the sites", "Rh in conducting borides, oxides and phosphides, on a metal's site", "Rh in conducting borides, oxides and phosphides, on a non-metal's site"], "method": "Plane-wave PAW DFT in our DFT code, in a neutral periodic cell of the ideal crystal, of fixed size, at 0 K, with no zero-point energy or spin–orbit coupling. The learned potential PET-OMat-S 1.0 proposed starting structures, and gives none of the values. r²SCAN relaxed them with quicker settings: a 2×2×2 k-mesh, a smearing of 0.2 eV, coarser grids, larger cores for a host's late metals, and plane waves that fade out around 390 eV. r²SCAN's energies are single points at those structures, on a 5×5×5 mesh (interpolated from a coarser one) with that cutoff at 450 eV and a search for lower electronic and magnetic states, and are extrapolated from a smearing of 0.1 eV to none. PBEsol, RPBE and optB86b-vdW gave single points on the coarse mesh, with spin only where r²SCAN has moments and with those structures stretched to each one's own lattice, and take r²SCAN's correction for the mesh.", "definitions": "A solution energy is that of putting one guest atom in the crystal, and is positive where that costs energy. The guest comes from face-centred cubic Rh. A removed host atom goes to a reservoir at either of two limits. Each is where the host meets that pure element (hexagonal close-packed Hf; α-rhombohedral B) or, if that comes first, where the other element's vacancies cost nothing. Each method has its own limits, which are named as in r²SCAN. These are outer bounds, which ignore antisites, the host's other compounds and any that the guest would form. A relaxation volume is by how much the defect would swell the crystal at a fixed shape (which the bulk modulus also assumes), from the cell's pressure. The strain energy is roughly what that swelling would take off the solution energy, and hasn't been taken off. A route's highest saddle includes the making of any vacancy, and so is its activation energy in equilibrium, along its easiest direction. Routes and sites that aren't listed aren't compared, and may be lower.", "known_errors": "These solution energies haven't been checked against measurements. Interstitials' barriers in compounds haven't been checked against measurements. In compounds, activation energies were on average 51% off the measured ones, and 9 of 10 were too high. That misses our mark for the values. In tests, a final mesh 1.6 times as dense moved 9 solution energies by 0.03 eV on average (0.9% of their size, and 0.06 eV at most). Cells of twice the size moved 15 solution energies by 0.05 eV on average (1.4% of their size, and 0.19 eV at most). VASP in our DFT code's place moved 9 solution energies by 0.01 eV on average (0.3% of their size, and 0.03 eV at most).", "doubts": ["Some of these results are doubtful; see the notes after them."], "host": {"name": "HfB₂", "structure": "AlB₂ type", "space_group": "P6/mmm (191)", "r²SCAN lattice constants, Å": [3.137, 3.137, 3.479], "r²SCAN bulk modulus, GPa": 258, "supercell": "192 sites, at least 12.55 Å from their images", "formation energy, eV per atom": {"r²SCAN": -1.07, "PBEsol": -1.08, "RPBE": -0.98, "optB86b-vdW": -1.04}, "r²SCAN mean Bader charges, e": {"Hf": 1.69, "B": -0.85}, "r²SCAN chemical potentials, in eV from the pure elements'": {"Hf-rich": {"Hf": 0.0, "B": -1.6}, "B-rich": {"Hf": -3.21, "B": 0.0}}}, "sites": {"on the Hf site": {"solution energy, eV": {"against pure Hf": {"r²SCAN": 4.87, "PBEsol": 4.87, "RPBE": 4.47, "optB86b-vdW": 4.74}, "Hf-rich": {"r²SCAN": 4.87, "PBEsol": 4.87, "RPBE": 4.47, "optB86b-vdW": 4.74}, "B-rich": {"r²SCAN": 1.66, "PBEsol": 1.63, "RPBE": 1.54, "optB86b-vdW": 1.62}}, "agreement": "r²SCAN, PBEsol, RPBE and optB86b-vdW put its value against pure Hf from 4.47 to 4.87 eV, a spread of 8% of r²SCAN's value.", "in r²SCAN": {"guest's nearest atoms' distances, Å": {"B": [2.28, 2.32, 2.39, 2.41, 2.43, 2.45, 2.62, 2.64, 2.67, 2.68, 2.74, 2.79], "Hf": [2.87, 2.88]}, "guest's Bader charge, e": -0.04, "guest's Bader volume, Å³": 14.4, "guest's moment, μB": 0.0, "relaxation volume, Å³": -0.9, "those distances in the perfect crystal, Å": {"B": [2.51, 2.51, 2.51, 2.51, 2.51, 2.51, 2.51, 2.51, 2.51, 2.51, 2.51, 2.51], "Hf": [3.14, 3.14, 3.14, 3.14, 3.14, 3.14]}, "guest's distance from the site, Å": 0.33, "largest move of a host atom, Å": 0.03, "strain energy of the fixed cell, eV": 0.0, "atoms around the guest (x y z from it, Å)": "B -1.29 -0.73 -1.73; B -1.29 -0.73 1.79; B 0.28 -1.63 -1.73; B -1.29 1.08 -1.73; B 0.28 -1.62 1.79; B -1.28 1.08 1.79; B 1.84 -0.72 -1.72; B 0.28 1.98 -1.72; B 1.84 -0.72 1.79; B 0.28 1.98 1.79; B 1.84 1.08 -1.72; B 1.84 1.08 1.79; Hf -1.30 -2.55 0.03; Hf -2.87 0.18 0.03; Hf 1.84 -2.52 0.03; Hf -1.28 2.87 0.03; Hf 3.38 0.18 0.04; Hf 1.83 2.87 0.04; Hf 0.28 0.18 -3.47"}}, "on the B site": {"solution energy, eV": {"against pure B": {"r²SCAN": 4.36, "PBEsol": 4.56, "RPBE": 4.2, "optB86b-vdW": 4.45}, "Hf-rich": {"r²SCAN": 2.75, "PBEsol": 2.94, "RPBE": 2.73, "optB86b-vdW": 2.89}, "B-rich": {"r²SCAN": 4.36, "PBEsol": 4.56, "RPBE": 4.2, "optB86b-vdW": 4.45}}, "agreement": "r²SCAN, PBEsol, RPBE and optB86b-vdW put its value against pure B from 4.20 to 4.56 eV, a spread of 8% of r²SCAN's value.", "in r²SCAN": {"guest's nearest atoms' distances, Å": {"B": [2.01, 2.01, 2.01], "Hf": [2.59, 2.59, 2.6, 2.6, 2.6, 2.6]}, "guest's Bader charge, e": -1.5, "guest's Bader volume, Å³": 15.7, "guest's moment, μB": 0.0, "relaxation volume, Å³": 16.4, "those distances in the perfect crystal, Å": {"B": [1.81, 1.81, 1.81]}, "guest's distance from the site, Å": 0.0, "largest move of a host atom, Å": 0.2, "strain energy of the fixed cell, eV": 0.11, "atoms around the guest (x y z from it, Å)": "B -1.74 -1.01 0.00; B 0.00 2.01 0.00; B 1.74 -1.01 0.00; Hf 1.62 0.93 1.80; Hf 1.62 0.93 -1.80; Hf -1.62 0.93 1.80; Hf -1.62 0.93 -1.80; Hf 0.00 -1.87 -1.80; Hf 0.00 -1.87 1.80; B 1.58 2.77 0.00; B 3.18 -0.02 0.00; B -3.19 -0.02 0.00; B -1.61 -2.75 0.00; B -1.58 2.77 0.00; B 1.61 -2.75 0.00; B 0.00 0.00 -3.48; B 0.00 0.00 3.48"}}, "added, as an interstitial": {"solution energy, eV": {"r²SCAN": 8.17, "PBEsol": 8.38, "RPBE": 7.78, "optB86b-vdW": 8.12}, "agreement": "r²SCAN, PBEsol, RPBE and optB86b-vdW put it from 7.78 to 8.38 eV, a spread of 7% of r²SCAN's value.", "in r²SCAN": {"form": "The guest is on a site of B, 0.08 Å from its centre. Empty or shared site: B (1.7 Å from the guest). An atom of B (2.0 Å from the guest) lies off the sites, 1.45 Å from an atom of B. An atom of B (2.0 Å from the guest) lies off the sites, 1.45 Å from an atom of B.", "guest's nearest atoms' distances, Å": {"B": [2.02, 2.02, 2.04, 2.04], "Hf": [2.62, 2.62]}, "guest's moment, μB": 0.0, "relaxation volume, Å³": 28.5, "atoms around the guest (x y z from it, Å)": "B 0.72 -1.89 0.00; B -0.73 -1.89 0.00; B 1.75 1.06 0.00; B -1.75 1.06 0.00; Hf 0.00 1.91 -1.78; Hf 0.00 1.91 1.78; Hf -1.69 -0.83 -1.84; Hf -1.69 -0.83 1.84; Hf 1.69 -0.83 1.84; Hf 1.69 -0.83 -1.84; B -3.22 0.09 0.00; B 3.22 0.09 0.00; B 1.61 2.81 0.00; B -1.61 2.81 0.00; B 1.94 -2.78 0.00; B -1.94 -2.78 0.00; B 0.00 0.07 -3.47; B 0.00 0.07 3.47", "strain energy of the fixed cell, eV": 0.35}}}, "compared": {"Hf-rich": {"lowest of these sites": {"r²SCAN": "B site", "PBEsol": "B site", "RPBE": "B site", "optB86b-vdW": "B site"}, "each route's highest saddle over the guest on its lowest site, eV": {"as an interstitial": {"r²SCAN": 8.44, "PBEsol": 8.26, "RPBE": 8.13, "optB86b-vdW": 8.16}, "by Hf vacancies": {"r²SCAN": 11.22, "PBEsol": 11.71, "RPBE": 10.38, "optB86b-vdW": 11.08}}, "lowest of these routes": {"r²SCAN": "as an interstitial", "PBEsol": "as an interstitial", "RPBE": "as an interstitial", "optB86b-vdW": "as an interstitial"}}, "B-rich": {"lowest of these sites": {"r²SCAN": "Hf site", "PBEsol": "Hf site", "RPBE": "Hf site", "optB86b-vdW": "Hf site"}, "each route's highest saddle over the guest on its lowest site, eV": {"as an interstitial": {"r²SCAN": 9.53, "PBEsol": 9.58, "RPBE": 9.32, "optB86b-vdW": 9.43}, "by Hf vacancies": {"r²SCAN": 5.9, "PBEsol": 6.55, "RPBE": 5.7, "optB86b-vdW": 6.1}}, "lowest of these routes": {"r²SCAN": "by Hf vacancies", "PBEsol": "by Hf vacancies", "RPBE": "by Hf vacancies", "optB86b-vdW": "by Hf vacancies"}}}, "notes_on_the_results": {"doubts": ["The route as an interstitial has doubts, which its own record lists.", "The route by Hf vacancies has doubts, which its own record lists."]}, "run_times": ["r²SCAN relaxation of the perfect supercell, in our DFT code (192 atoms): 156 s on 16 vCPUs (AMD EPYC).", "r²SCAN single points at the full cutoff, on the fine mesh with a search for lower electronic states, and on the coarse mesh, in our DFT code (192 atoms): 1,682 s on 32 vCPUs (Intel Xeon).", "single points in PBEsol, RPBE, optB86b-vdW, in our DFT code (192 atoms): 279 s on 8 vCPUs (AMD EPYC).", "relaxations of a reference crystal or molecule in each functional, in our DFT code, 8 runs (1 to 36 atoms): 6 to 37 s each on 8 vCPUs (AMD EPYC).", "a search for single sites' forms with the learned potential PET-OMat-S 1.0, which only proposes structures, 2 runs (192 atoms): 123 to 152 s each on 4 vCPUs (AMD EPYC).", "r²SCAN relaxations of one site, in our DFT code, 2 runs (192 atoms): 635 to 913 s each on 8 vCPUs (AMD EPYC 9755).", "r²SCAN single points at the full cutoff, on the fine mesh with a search for lower electronic states, and on the coarse mesh, in our DFT code, 6 runs (192 to 193 atoms): 47 to 54 s each on one H100.", "single points in PBEsol, RPBE, optB86b-vdW, in our DFT code, 3 runs (192 to 193 atoms): 13 to 32 s each on one H100.", "a search for forms and paths with the learned potential PET-OMat-S 1.0, which only proposes structures (193 atoms): 1,718 s on 8 vCPUs (Intel Xeon).", "a stretch of the search for the lowest path, which is many r²SCAN relaxations and elastic bands, in our DFT code (193 atoms): 563 s on one H100."]}